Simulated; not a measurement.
{"formula": "Cu2PtSe4", "space_group": "Imma", "property": "electric field gradients and quadrupole couplings", "method": {"name": "r²SCAN", "program": "dft", "known_error": "In our tests on 74 crystals, 83 quadrupole couplings of various elements lay typically 10% from the measured ones, and within 25% four times in five, though small ones can be far off."}, "notes": ["The gradients are for atoms at rest. Vzz is the tensor's principal value of largest size. A coupling is the size of eQVzz/h, for the isotope's tabulated quadrupole moment Q (Stone, IAEA, INDC(NDS)-0833, 2021). A site's number counts its element's sites in the structure's order.", "Spin–orbit coupling is left out, which can move the gradients at and beside Pt. In our tests it moved some heavy elements' by next to nothing, and Bi's in Bi₂Se₃ by over half."], "caution": "Some of these results are doubtful; see the notes after them.", "structure": {"cell": {"a": 7.051, "b": 7.328, "c": 10.796}, "sites": [["Cu", "4c", 0.25, 0.25, 0.25], ["Cu", "4e", 0, 0.25, 0.6478], ["Pt", "4a", 0, 0, 0], ["Se", "8h", 0, 0.02, 0.2317], ["Se", "8i", 0.2437, 0.25, 0.0041]], "relaxed_in": "r²SCAN", "starting_structure": "a calculated one from the Alexandria database"}, "values": {"sites": {"Cu1": {"Vzz_1e21_V_per_m2": -4.15, "asymmetry": 0.02, "Vzz_axis": "along c (towards a neighbouring Se)", "isotope": "63Cu", "quadrupole_coupling_size_MHz": 22.1, "highest_NQR_line_MHz": 11.0}, "Cu2": {"Vzz_1e21_V_per_m2": -0.74, "asymmetry": 0.1, "Vzz_axis": "along a", "isotope": "63Cu", "quadrupole_coupling_size_MHz": 3.93, "highest_NQR_line_MHz": 1.97}, "Pt": {"Vzz_1e21_V_per_m2": null}, "Se1": {"Vzz_1e21_V_per_m2": 9.5, "asymmetry": 0.16}, "Se2": {"Vzz_1e21_V_per_m2": -18.5, "asymmetry": 0.17}}}, "ground_state": {"method": "r²SCAN", "program": "dft", "energy_above_hull_meV_per_atom": 51, "magnetic_order": "none"}, "notes_on_the_results": {"notes": ["In 10²¹ V/m², Vzz comes out as −6.88 (asymmetry 0.69) at Pt. That isn't given as a value, since it's what is left of large parts that cancel, on which our codes have disagreed.", "By Löwdin's projections, Cu1's d orbitals hold 9.58 electrons, and dxy + dx²−y² − (dxz + dyz)/2 − dz² is −0.17, with z along the axis of Vzz; Cu2's d orbitals hold 9.70 electrons, and dxy + dx²−y² − (dxz + dyz)/2 − dz² is −0.03, with z along the axis of Vzz. These counts move charge from anions to cations, so they compare only between sites with like neighbours, and to about 0.03 electron. A positive imbalance makes Vzz more positive, but uneven p orbitals, which aren't counted, often outweigh it.", "At Se1 and Se2, a coarser mesh of k-points may change the gradient by up to a quarter, or by 0.04 × 10²¹ V/m² where it is small."]}, "run_times": {"this_property": ["r²SCAN single point with electric field gradients, 2 runs (14 atoms): 20 s (7×7×7 k-mesh) and 42 s (9×9×9 k-mesh) on 16 vCPUs (Intel Xeon).", "r²SCAN single point (14 atoms, 7×7×7 k-mesh): 15 s on 16 vCPUs (AMD EPYC).", "Together these used 21 vCPU-minutes."]}}